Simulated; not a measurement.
{"formula": "Ra2YRuO6", "space_group": "Fm-3m", "property": "Mössbauer parameters", "of": {"nucleus": "99Ru"}, "method": {"name": "r²SCAN", "program": "dft", "known_error": "In our tests its isomer shifts missed 11 measured ones by 0.06 mm/s on average, of a range of 1.9."}, "notes": ["The parameters are for atoms at rest. Velocities are for the γ ray of 89.4 keV. The coupling is eQVzz, for the excited level's tabulated quadrupole moment Q of +231 mb (Stone, IAEA, INDC(NDS)-0833, 2021).", "The hyperfine field rests on the calculated magnetic order, leaves out its orbital and dipolar parts, which can be as large, and isn't given as a value. In our tests on two oxides, with parallel spins, it was 0.9 and 2.9 times the measured one.", "The isomer shift is against Ru metal, from the density at the nucleus by a straight line that is fitted to the measured shifts of 11 sites. Four of those are complex ions, which we calculated in salts of our own choice. We haven't compared this nucleus's calculated couplings with measured ones.", "The gradients are those of the magnetic state, whose order, uneven filling of the orbitals or slight distortion can give a site a gradient or an asymmetry that the structure's symmetry forbids.", "The gradient at Ru depends on how its open d shell is filled, which spin–orbit coupling, left out here, can change. In our tests on four salts of Fe with nearly degenerate d orbitals, the splittings were mostly 1.6 to 3 times too large.", "The remaining notes are on the crystal's structure and ground state.", "Nearly all the compounds of Ra from which the hull is built are copies of like elements' compounds, so a missing competing phase is likelier than usual.", "The magnetic orders were compared without spin–orbit coupling, which is strong on Ru, and can change which is lowest.", "r²SCAN can choose the wrong magnetic order, or give one to a crystal that really has none."], "caution": "The crystal's structure or ground state is in some doubt; see the notes after the results.", "structure": {"cell": {"a": 8.439}, "sites": [["Ra", "8c", 0.25, 0.25, 0.25], ["Y", "4a", 0, 0, 0], ["Ru", "4b", 0.5, 0.5, 0.5], ["O", "24e", 0.2664, 0, 0]], "relaxed_in": "r²SCAN", "starting_structure": "a guess, made by putting other elements into another crystal's structure, with its cell estimated from like compounds, by learned potentials and a fit to DFT's volumes"}, "values": {"sites": {"Ru": {"isomer_shift_mm_per_s": 0.04, "quadrupole_coupling_mm_per_s": 0.0, "Vzz_1e21_V_per_m2": 0.031, "asymmetry": 0, "Vzz_axis": "along ⟨100⟩ (towards a neighbouring O)", "contact_hyperfine_field_T": null}}}, "ground_state": {"method": "r²SCAN", "program": "dft", "energy_above_hull_meV_per_atom": 0, "magnetic_order": "antiferromagnetic"}, "notes_on_the_results": {"notes": ["At Ru the calculation gives a contact hyperfine field of size 48.6 T.", "By Löwdin's projections, Ru's d orbitals hold 5.95 electrons, and dxy + dx²−y² − (dxz + dyz)/2 − dz² is 0.00, with z along the axis of Vzz. These counts move charge from anions to cations, so they compare only between sites with like neighbours, and to about 0.03 electron. A positive imbalance makes Vzz more positive, but uneven p orbitals, which aren't counted, often outweigh it.", "The structure's symmetry would allow no gradient at Ru, but the magnetic order, or a distortion too slight to be shown, breaks that symmetry.", "The remaining notes are on the crystal's structure and ground state.", "Without a U, the gap in r²SCAN of a compound with moments on an open d shell can be several times too narrow."]}, "run_times": {"this_property": ["r²SCAN single point with electric field gradients (20 atoms, 150 k-points, spin-polarised): 27 s on 16 vCPUs (Intel Xeon).", "r²SCAN single point (20 atoms, 150 k-points, spin-polarised): 22 s on 16 vCPUs (Intel Xeon).", "Together these used 13 vCPU-minutes."]}}